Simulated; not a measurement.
{"formula": "TiAl", "space_group": "P4/mmm", "property": "the elastic constants, and the bulk, shear and Young's moduli, in a hybrid", "method": {"name": "small strains in a hybrid, starting from the crystal as relaxed in B3LYP", "program": "dft", "run_in": "B3LYP", "as_run": ["There are no reliable elastic constants in B3LYP. A cell's moments in r²SCAN differ between the two k-meshes, so it can't correct for the coarse k-mesh."], "in_general": "The crystal is strained slightly along each independent direction, in the hybrid that relaxed it and its own magnetic order. Each cell's atoms are relaxed on a coarse k-mesh, and r²SCAN's change of stress on a fine one corrects for that, except in a magnetic or correlated insulator, or where a strain nearly closes r²SCAN's gap. The moduli are Hill's means at 0 K. The DFT code relaxes the crystal and each strained cell's atoms, and gives the stresses. Our own scripts combine them and fit the constants.", "caveats": ["Those differ slightly, which adds to the error of any difference between the runs, and can by itself fail a check."]}, "caution": "Some of these results are doubtful; see the notes after them.", "structure": {"cell": {"a": 2.827, "c": 4.139}, "sites": [["Ti", "1a", 0, 0, 0], ["Al", "1d", 0.5, 0.5, 0.5]], "relaxed_in": "B3LYP", "starting_structure": "a calculated one from the Materials Project"}, "values": {"bulk_modulus_in_GPa": null, "shear_modulus_in_GPa": null, "Young's_modulus_in_GPa": null}, "notes_on_the_results": {"notes": ["There are no reliable elastic constants in B3LYP. A cell's moments in r²SCAN differ between the two k-meshes, so it can't correct for the coarse k-mesh.", "A linear fit to the stresses all the same gives, in GPa, C₁₁ = 190, C₁₂ = 59.5, C₁₃ = 67.1, C₃₃ = 188, C₄₄ = 103, C₆₆ = 62.8 (atoms relaxed under strains of about 2%, x along a and y in the plane of a and b). Hill's mean of those gives a bulk modulus of 106 GPa and a shear modulus of 76.5 GPa. These numbers may be far off, and don't count as results."]}, "run_times": {"this_calculation": ["r²SCAN relaxation in a fixed cell for the elastic constants, 10 runs (4 atoms, 19×19×19 k-mesh, spin-polarised, 1 step): 13 s to 3.4 min each on 16 vCPUs (AMD EPYC), summing to 8.1 min.", "B3LYP relaxation in a fixed cell for the elastic constants, 5 runs (4 atoms, 432 k-points, spin-polarised, 1 step): 3.5 to 7.7 min each on 16 vCPUs, summing to 30 min.", "r²SCAN single point for the elastic constants, 18 runs (4 atoms, spin-polarised): from 4 s (432 k-points) to 9 s (600 k-points) on 4 vCPUs (AMD EPYC), summing to 1.8 min.", "r²SCAN single point for the elastic constants, 10 runs (4 atoms, 19×19×19 k-mesh, spin-polarised): 10 to 64 s each on 16 vCPUs, summing to 5.1 min.", "B3LYP single point for the elastic constants, 4 runs (4 atoms, 600 k-points, spin-polarised): 4.1 to 12 min each on 16 vCPUs (AMD EPYC), summing to 36 min.", "Together these used 21 vCPU-hours."]}}